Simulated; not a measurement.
{"material": "amorphous Ti₈₉Si₁₁ oxide", "nominal_atomic_percent": {"O": 66.67, "Si": 3.67, "Ti": 29.67}, "how_its_cells_were_made": "The learned potential PET-MAD-S 1.6 cooled 6 melts of about 100 atoms (starting temperature 2600 to 3300 K) at 58 to 72 K/ps, with its pressure corrected to DFT's, to 45% of their starting temperature, and then to 300 K in a few ps. VASP, in r²SCAN+rVV10 without spin, then relaxed each glass's atoms and volume at 0 K. Springs kept the hot anions from pairing. So fast a quench leaves more disorder than a real glass has, and the composition may really crystallise or unmix.", "cell": "Number 3 of 6. One cell's values scatter about the glass's.", "atoms_in_the_cell": {"O": 66, "Si": 4, "Ti": 29}, "structure": {"method": "A learned potential's quench, last relaxed in r²SCAN+rVV10 by our DFT code.", "cubic_cell_side_angstrom": 10.625, "positions_angstrom": {"O": [[9.67, 7.67, 5.7], [9.74, 10.35, 0.46], [2.08, 5.31, 9.98], [4.71, 5.97, 0.55], [7.47, 3.88, 9.06], [1.87, 1.64, 3.65], [1.88, 3.85, 7.89], [4.4, 7.94, 5.85], [2.64, 6.55, 7.9], [4.05, 7.11, 3.48], [8.36, 5.52, 7.44], [6.3, 10.12, 8.33], [3.97, 10.22, 0.03], [6.99, 6.02, 1.8], [3.89, 4.26, 6.35], [6.26, 8.89, 0.82], [0.5, 5.41, 6.56], [0.46, 2.65, 5.46], [2.94, 9.1, 2.3], [6.98, 3.79, 2.91], [4.61, 4.59, 8.73], [6.05, 5.72, 6.6], [1.54, 8.49, 6.56], [8.35, 1.83, 4.93], [9.86, 1.45, 2.81], [2.85, 10.11, 4.96], [5.88, 3.46, 0.51], [0.64, 3.11, 1.62], [5.39, 9.47, 3.24], [8.46, 2.34, 0.97], [1.29, 7.28, 3.94], [5.72, 10.48, 5.55], [0.84, 8.27, 0.81], [1.31, 9.97, 9.34], [9.25, 2.95, 7.35], [10.07, 8.79, 3.07], [4.23, 1.0, 2.27], [4.97, 7.01, 8.37], [10.09, 4.69, 9.21], [5.19, 1.98, 8.21], [7.82, 9.49, 4.33], [0.8, 0.89, 7.29], [6.99, 8.2, 6.69], [7.69, 6.23, 4.49], [8.97, 7.72, 0.6], [4.23, 4.54, 3.03], [0.36, 1.83, 9.8], [5.97, 0.91, 10.62], [3.14, 3.28, 1.0], [2.88, 2.19, 6.2], [2.96, 8.0, 10.01], [8.71, 9.18, 8.93], [6.79, 0.86, 2.98], [7.11, 6.58, 9.58], [9.34, 3.83, 3.64], [9.74, 6.01, 2.38], [2.65, 5.97, 5.45], [1.88, 5.88, 1.92], [2.88, 1.48, 8.91], [1.58, 0.53, 1.12], [8.08, 1.19, 9.19], [8.58, 0.08, 6.89], [3.89, 9.75, 7.91], [0.44, 7.47, 8.87], [10.6, 0.11, 5.11], [1.62, 4.26, 4.02]], "Si": [[8.87, 4.2, 8.25], [6.48, 10.35, 4.11], [7.91, 10.46, 8.34], [1.31, 0.96, 8.82]], "Ti": [[6.3, 5.45, 8.42], [5.55, 4.66, 1.73], [5.35, 10.44, 1.31], [8.13, 2.24, 3.18], [2.68, 1.73, 2.0], [9.98, 8.75, 10.15], [0.32, 2.92, 3.6], [9.57, 1.52, 6.27], [3.77, 6.36, 9.72], [1.76, 4.37, 0.9], [1.94, 8.37, 8.36], [0.93, 7.04, 5.71], [5.4, 9.19, 6.83], [8.21, 5.26, 3.1], [0.97, 5.4, 8.44], [10.2, 1.37, 0.84], [4.63, 0.4, 9.04], [7.19, 7.38, 0.54], [1.97, 4.02, 5.93], [7.18, 2.36, 10.3], [4.2, 6.22, 6.69], [2.93, 5.7, 3.5], [3.77, 3.03, 7.83], [7.93, 6.81, 6.17], [9.55, 9.31, 4.67], [3.79, 8.83, 3.94], [1.8, 0.86, 5.44], [0.29, 7.35, 2.34], [2.31, 9.43, 0.69]]}}, "density": {"method": "The volume that VASP's r²SCAN+rVV10 gave after the learned potential's quench.", "known_error": "It was 4% from the measured density (root mean square) in 45 oxide glasses and dense films.", "g_per_cm3": 3.54}, "thermal_conductivity": {"method": "Calculated by the harmonic theory of Allen and Feldman, in r²SCAN+rVV10 without spin, by our plane-wave PAW DFT code. That relaxed the cell's atoms again at its volume, to 0.003 eV/Å, and found its force constants by perturbation theory, at 500 eV and Γ. They were interpolated to 4×4×4 wavevectors, with the long-ranged forces of the Born charges. A mode's diffusivity sums its couplings to the others by the heat flux, and we gave that sum's delta function a Gaussian's standard deviation of 1.2 meV, which is four spacings of the lower half of the modes. The modes have Bose–Einstein statistics, and the structure is frozen at every temperature. Anharmonicity, the long free paths of sound waves, any electrons' heat and a film's interfaces are left out.", "known_error": "It usually reads low, and it failed its check on films. For about 55 bulk oxide glasses at room temperature, it gave a median 0.8 of the measured value, and 0.65 to 1.1 for eight in ten. About a quarter of those were measured as diffusivities, which we multiplied by our own heat capacities. For 19 oxide and nitride films the median was 0.8 too, but that range was 0.5 to 1.6, and it predicted the changes between one laboratory's films no better than assuming none. In–Zn and In–Ga–Zn oxides read 0.45 to 0.75, and no oxide of Hf or Zr could be checked. Other temperatures are nearly unchecked, and the cold values can be much lower still, as Si₃N₄'s was at 100 K.", "cautions": ["Some of these results are doubtful; see the notes after them."], "at_300_k_w_per_m_k": 1.09, "along_x_y_and_z_at_300_k_w_per_m_k": [1.09, 1.11, 1.08], "by_temperature_w_per_m_k": {"100 K": 0.508, "150 K": 0.73, "200 K": 0.89, "250 K": 1.01, "300 K": 1.09, "400 K": 1.2, "500 K": 1.27, "600 K": 1.31}, "notes_on_the_results": {"cautions": ["In this cell, some interpolated modes away from Γ are imaginary, and are left out."]}}, "dielectric_response": {"method": "Perturbation theory in r²SCAN+rVV10 by our DFT code, on a shifted 2×2×2 mesh, with the ions' part from the harmonic modes at Γ. One soft mode can dominate that part in a cell.", "known_error": "These weren't themselves checked against measurements. In 356 oxide cells both constants were a median 2% above those of a method in VASP, whose static constant erred by about 25% against measured oxides. That one was 1.6 to 1.8 times too high for five of nine films with much La or Zr, and only 0.4 to 0.6 of the four highest measured constants, those of Nb₂O₅, SrTa₂O₆, LaLuO₃ and a bismuth borate.", "electronic_dielectric_constant": 4.85, "static_dielectric_constant": 25.5, "mean_born_charges_e": {"O": -2.53, "Si": 4.22, "Ti": 5.17}}, "run_times": ["r²SCAN+rVV10 relaxation, perturbation theory with a field and Allen–Feldman sums in our DFT code (99 atoms): 539 s on 16 vCPUs (AMD EPYC)."]}